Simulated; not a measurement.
{"formula": "Li2PdO2", "space_group": "Immm", "property": "point defect", "of": {"defect": "Pd on Li's site"}, "method": {"name": "r²SCAN supercell at one k-point, searched from several starting structures in PBEsol, corrected for its size, and set against HSE06's band edges", "program": "VASP 6.6.1, with our DFT code for the band edges and the permittivity, and pydefect 0.10.1 for the correction"}, "notes": ["Charges from +3 to −1 were calculated, in a supercell of 80 atoms whose images lie 9.6 Å apart. There, at one mean-value k-point, away from Γ, VASP relaxed 15 defect structures with PBEsol, and then, with r²SCAN, the best at each charge that the defect held. A relaxation stops, often at its first step in the second functional, once it is predicted to gain under 4 meV more in the first or 8 meV in the second, and that gain is counted. One that runs out of steps may have up to 50 meV left. The size correction (after Kumagai and Oba) uses a static permittivity of 5.7 to 14.4 by axis.", "Where Pd has a partly filled d or f shell, its levels are less sure, since r²SCAN misplaces such a shell.", "O₂ is taken as no richer than at 1000 K and 1 bar, and all else is at 0 K.", "Only the nearest neighbours are listed, so longer bonds may be left out. In such a compound of Pd, HSE06's gap may be too wide as well as too narrow, and the levels' depths err with it. The edges' error also passes into the formation energies of charged states, and of those with a shallow or localised carrier.", "The remaining notes are on the crystal's structure and ground state.", "In our tests on compounds of Rh, Ir, Pd, Pt or Au with oxygen or a halogen, the gap in r²SCAN was typically 30 to 50% narrower than HSE06's, which may itself be too wide."], "caution": "Some of these results are doubtful; see the notes after them.", "values": {"host_band_gap_eV": 3.2, "stable_charges": [1, 0, -1], "transition_levels": [{"charges": "+1/0", "above_valence_band_eV": 1.38, "below_conduction_band_eV": 1.82}, {"charges": "0/-1", "above_valence_band_eV": 2.23, "below_conduction_band_eV": 0.97}], "formation_energy_with_fermi_level_at_valence_band_top_eV": {"+1": 0.16, "0": 1.54, "-1": 3.77}, "formation_energy_with_fermi_level_in_mid_gap_eV": 1.54, "growth_for_these_energies": {"favours_the_defect": "most", "chemical_potentials_from_elements_at_0_K_eV": {"Pd": 0.0, "Li": -2.49}, "in_equilibrium_with": ["elemental Pd", "solid LiPd₃O₄ (structure by analogy)"]}, "opposite_growth": {"chemical_potentials_from_elements_at_0_K_eV": {"Pd": -0.37, "Li": -2.39}, "in_equilibrium_with": ["solid Li₂O from the Materials Project", "solid Li₂PdO₃ from the Materials Project"], "adds_to_formation_energy_eV": 0.47}, "unpaired_electrons": {"+1": 0, "0": 1, "-1": 0}, "capture_of_a_carrier": {"charge_before": 1, "captures": "electron", "zero_phonon_line_eV": 1.81, "relaxation_energy_eV": 0.36, "mean_phonon_energy_meV": 62, "huang_rhys_factor": 5.8, "classical_barrier_to_nonradiative_capture_eV": 1.46, "emission_peak_if_radiative_eV": 1.45, "emission_width_at_300_K_eV": 0.39}}, "structure": {"cell": {"a": 2.991, "b": 3.743, "c": 9.203}, "sites": [["Li", "4i", 0, 0, 0.2992], ["Pd", "2a", 0, 0, 0], ["O", "4j", 0.5, 0, 0.1509]], "relaxed_in": "r²SCAN", "starting_structure": "a measured one from the Crystallography Open Database"}, "ground_state": {"method": "r²SCAN", "program": "our DFT code", "energy_above_hull_meV_per_atom": 0, "magnetic_order": "none"}, "notes_on_the_results": {"notes": ["Aligned by the mean electrostatic potential, HSE06's valence-band top lies 0.96 eV below r²SCAN's, and its conduction-band bottom 0.66 eV above r²SCAN's, whose gap is 1.57 eV with the supercell's settings. Unless it is said below, a deep level stays put while those edges move, so its depth changes by that edge's shift.", "At a charge of +1, it has 4 O at 1.98 to 2.35 Å, where Li had 4 O at 1.93 to 2.02 Å, and lies 0.4 Å off the site. At a charge of 0, with one unpaired electron and 57% of the atoms' spin on one Pd, it has 4 O at 2.05 to 2.44 Å, where Li had 4 O at 1.93 to 2.02 Å, and lies 0.5 Å off the site. At a charge of −1, it has 2 O at 2.08 Å, where Li had 4 O at 1.93 to 2.02 Å (of which 2 O are now 2.57 Å away), and lies 0.6 Å off the site.", "At a charge of +1 the defect can capture an electron from the conduction-band bottom, which frees 1.81 eV. The atoms then move, by 1.2 amu^½ Å in mass-weighted distance, and give 0.36 eV to phonons, so the emission peaks at 1.45 eV. Of that relaxation, 0.19 eV is the correction for the cell's size, mostly for the ions' polarisation beyond it. The motion and its forces are only those within the cell. By the forces that set off that motion, the phonons' mean energy is 62 meV, and so the Huang–Rhys factor is 5.8. That makes the band 0.35 eV wide at half its height in the cold, and 0.39 eV at 300 K. The two states' parabolas cross 1.5 eV up, which is the classical barrier to capture without light. Any error in HSE06's gap passes into these energies. Stiff modes rule the phonons' mean energy, so the Huang–Rhys factor is a lower bound. The electron is taken from its band's edge, though by this method it first traps itself in this crystal, by 0.45 eV, which would lower the zero-phonon line by as much. In our tests in GaN, this method's emission peaks were 0.15 to 0.9 eV too low."], "on_the_method": {"known_error": "This sort of defect wasn't checked systematically, but donors' levels deeper than 0.1 eV were 0.4 eV from measured ones on average, and anion vacancies' 0.6 eV; formation energies were 0.5 eV off for Schottky and Frenkel pairs, nearly all in halides, and a like calculation of neutral oxygen vacancies was 0.8 eV off."}}, "run_times": {"this_property": ["Our DFT code, r²SCAN single point (5 atoms, 200 k-points): 5 s on 4 vCPUs (AMD EPYC).", "Our DFT code, HSE06 single point with band energies (5 atoms, 243 k-points, bands at 6 k-points): 20 s on 16 vCPUs (AMD EPYC).", "Our DFT code, r²SCAN single point with band energies (5 atoms, 384 k-points, bands at 4 k-points): 7 s on 4 vCPUs (AMD EPYC).", "Our DFT code, r²SCAN DFPT Γ-point phonons, permittivity and Born charges with their ground state (5 atoms, 320 k-points, further k-points of its own for the field's response): 16 s on 16 vCPUs (AMD EPYC).", "pydefect, finite-size charge corrections, 16 runs: 2 to 3 s each on 4 vCPUs, summing to 46 s.", "Its runs, timed or not, include those on the perfect crystal, and any on an element, but not those behind its hull of competing phases."]}}